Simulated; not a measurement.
{"formula": "CdMnSe2", "space_group": "P3m1", "property": "refractive index and optical absorption", "method": {"name": "r²SCAN+rVV10 by independent particles, moved to HSE06's gap, without excitons, local fields, phonons or spin–orbit coupling", "program": "dft", "known_error": "We have no test on magnets, and in our tests on 54 other crystals with direct gaps over 1.2 eV, it missed the refractive index measured below the gap by 3% on average."}, "notes": ["In a magnet one shift for all transitions is crude, and those within an ion's own shell, which colour many such crystals, are missing. Its magnetic order, with its orbitals, has less symmetry than the given structure, and so adds to any difference between polarisations. Domains, or warmth, would average that part out.", "The onsets share the error of HSE06's gap. In our tests on eight chalcogenides of divalent manganese, HSE06 missed the measured gap by 0.3 eV on average, and was about 1 eV too narrow in the one oxide.", "The remaining notes are on the crystal's structure and ground state.", "Without a U, the gap in r²SCAN+rVV10 of a compound with moments on an open d shell can be several times too narrow.", "r²SCAN+rVV10 can choose the wrong magnetic order, or give one to a crystal that really has none."], "caution": "Some of these results are doubtful; see the notes after them.", "structure": {"cell": {"a": 4.215, "c": 6.898}, "sites": [["Cd", "1a", 0, 0, 0], ["Mn", "1b", "1/3", "2/3", 0.4915], ["Se", "1a", 0, 0, 0.3829], ["Se", "1b", "1/3", "2/3", 0.8577]], "relaxed_in": "r²SCAN+rVV10", "starting_structure": "a calculated one from the Materials Project"}, "values": {"refractive_index_at_long_wavelengths": 2.42, "electronic_permittivity": 5.85, "refractive_index_at_589_nm": 2.63, "refractive_index_at_589_nm_by_polarisation": {"across c": 2.62, "along c": 2.66}, "birefringence_at_long_wavelengths": 0.043, "birefringence_at_589_nm": 0.05, "abbe_number": null, "onset_of_direct_absorption_at_1_per_μm_eV": 2.37, "onset_above_band_gap_eV": 0.06, "onset_of_direct_absorption_at_10_per_μm_eV": 3.27, "direct_absorption_at_589_nm_per_μm": 0, "efficiency_of_an_ideal_solar_cell_0.5_μm_thick_by_direct_absorption_percent": 14.8}, "ground_state": {"method": "r²SCAN+rVV10", "program": "dft", "energy_above_hull_meV_per_atom": 23, "magnetic_order": "antiferromagnetic"}, "notes_on_the_results": {"notes": ["Every transition is moved up by 0.58 eV, which makes the least direct gap 2.31 eV, as in HSE06. That is also its band gap.", "The transition across r²SCAN+rVV10's least direct gap is allowed: its Kane energy 2|p|²/m is 2.19 eV, as a mean over polarisations (3.2 across c and 0.08 along c). Another strong transition lies only 0.06 eV higher, and isn't counted.", "The polarisations' onsets lie close together: their spread, from where one reaches 1 per μm to where all do, is 0.07 eV.", "Up to 9 eV, the mean ε₂, smoothed by 0.1 eV, has peaks of 7.4 at 4.9 eV and 6.6 at 7.1 eV.", "The mean index rises by 0.2166 from 656 to 486 nm, for an Abbe number of 7.5, which doesn't count, since the crystal absorbs at or near those wavelengths.", "Sunlight (AM1.5G) offers 8.8 mA/cm² above the band gap of 2.31 eV, of which a film 500 nm thick on a mirror, with no reflection at its front, absorbs 8.0. With only the radiative loss of a perfect absorber with that gap, a film's efficiency would be 14.8%.", "The order of its spins splits polarisations that the given structure makes alike, so the spread of the onsets is unsure, and the birefringence may owe something to that order.", "The remaining notes are on the crystal's structure and ground state.", "A non-collinear magnetic order, of which none was calculated, is likely to be lower.", "In its magnetic order, a distortion strains the crystal by up to 0.2%, which is averaged out in the structure that is given."]}, "run_times": {"this_property": ["HSE06 single point with band energies (16 atoms, 3×3×3 k-mesh, bands at 5 k-points, spin-polarised): 4.2 min on 16 vCPUs (Intel Xeon).", "r²SCAN+rVV10 single point with independent-particle optics (16 atoms, 144 k-points, 231 bands, k·p interpolation between the k-points, spin-polarised): 2.1 min on 16 vCPUs (AMD EPYC).", "r²SCAN+rVV10 single point with independent-particle optics (16 atoms, 144 k-points, 1 k-point for the optics, 49 empty bands, spin-polarised): 52 s on 16 vCPUs (AMD EPYC).", "Together these used 1.9 vCPU-hours."]}}